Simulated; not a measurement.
{"formula": "MgNiRh2C", "space_group": "P4/mmm", "property": "orbital make-up of the electronic states", "method": {"name": "r²SCAN, with Löwdin's projections of the states", "program": "our DFT code", "known_error": "In our tests on 61 crystals, our DFT code and VASP agreed within 0.05 eV on a centre and 1 point on a share nine times in ten, but another choice of orbitals often changes a share by 10 to 60% of itself, and typically moves a centre by 0.1 eV, or by 0.3 for an early metal's d and 0.7 for a metal's p."}, "notes": ["Our DFT code projects the states on free atoms' orbitals, made orthogonal by Löwdin's method, and our own script averages over energy, so counts and shares are approximate.", "A shell's centre is the mean energy of the middle 80% of its filled states, over all its element's atoms, and its marks are the means around their 10% and 90% points. Its count includes its share of the bonds, so a formally empty shell has one too.", "Energies are from the Fermi level, and states are counted down to −12 eV, or −17 for C 2p. A shell may have gaps between its marks, so its centre is a mean and needn't be a level. Weight in a distant band can pull a mark far out, and the centre too.", "Densities of states are of both spins, and are converged to about 5%, except beside narrow peaks and in dips. Those at the Fermi level are averaged over about 0.1 eV, so beside a steep edge they take in its tail.", "The rest of the states lies in shells that aren't named, such as most elements' outer s, or in no orbital, as between the atoms. Most metals' empty p shells aren't projected on, so their neighbours' counts and shares take in part of that weight."], "structure": {"cell": {"a": 4.045, "c": 3.763}, "sites": [["Mg", "1a", 0, 0, 0], ["Ni", "1c", 0.5, 0.5, 0], ["Rh", "2e", 0, 0.5, 0.5], ["C", "1d", 0.5, 0.5, 0.5]], "relaxed_in": "r²SCAN", "starting_structure": "a calculated one from the Open Quantum Materials Database"}, "values": {"filled_shells": {"Ni 3d": {"electrons_per_atom": 8.8, "centre_eV": -1.93, "lower_mark_eV": -4.1, "upper_mark_eV": -0.6}, "Rh 4d": {"electrons_per_atom": 8.3, "centre_eV": -2.75, "lower_mark_eV": -5.6, "upper_mark_eV": -0.8}, "C 2p": {"electrons_per_atom": 3.3, "centre_eV": -5.91, "lower_mark_eV": -7.5, "upper_mark_eV": -2.9}}, "states_at_the_fermi_level_per_eV_per_atom": 0.13, "mean_states_per_eV_per_atom_in_ranges_from_the_fermi_level": {"−1.5 to 0 eV": 1.06, "−0.3 to 0 eV": 0.53, "0 to 0.3 eV": 0.089, "0 to 1.5 eV": 0.41}, "shares_at_the_fermi_level_percent": {"Rh 4d": 49, "Ni 3d": 36, "C 2p": 7, "the rest": 9}, "states_at_the_fermi_level_per_eV_per_atom_of_its_element": {"Ni 3d": 0.23, "Rh 4d": 0.15, "C 2p": 0.042}}, "ground_state": {"method": "r²SCAN", "program": "our DFT code", "energy_above_hull_meV_per_atom": 0, "magnetic_order": "none"}, "notes_on_the_results": {"notes": ["Within 1.5 eV of the Fermi level the density of states, per eV and atom and averaged over about 0.1 eV, is highest (1.84) at −1.10 eV. It stays above half of that from −2.33 to −0.83 eV, which reaches beyond those 1.5 eV. Within 1.5 eV of the Fermi level it is lowest (0.087) at +0.15 eV."]}, "run_times": {"this_property": ["Our DFT code, r²SCAN single point with density of states (5 atoms, 810 k-points, 4,608-point k-mesh for the density of states): 25 s on 4 vCPUs (AMD EPYC)."]}}